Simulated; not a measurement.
{"material": "amorphous Ti₆₄Si₃₆ oxide", "family": "optical oxide films and glasses", "design": {"base": "Ti", "second": "Si", "second_percent": 36, "third": null, "third_percent": 0, "fourth": null, "fourth_percent": 0}, "nominal_atomic_percent": {"O": 66.67, "Si": 12.0, "Ti": 21.33}, "method": "One cell of this glass, which learned potentials quenched from the melt and DFT then relaxed. One cell's values scatter about the glass's. Springs kept the hot anions from pairing. So fast a quench leaves more disorder than a real glass has, and the composition may really crystallise or unmix. VASP then calculated the cells in r²SCAN+rVV10 at one k-point, without spin. A cell counts as relaxed if no force is over 0.15 eV/Å. A learned potential proposes how the ions follow a strain or a field, and directions in which it slides are pinned. That can leave one cell's modulus a fifth too high. The moduli are Voigt's averages, an upper bound. Neighbours are counted within 1.32 times the cation's usual distance to its three nearest anions, and their means are over the cations. The mean bond length averages each kind of bond's median. The formation energy is from the elements' crystals and molecules, whose runs had their own cutoff and k-meshes, with no correction. The electrons' responses are plain r²SCAN's. The spectrum is of independent electrons on a finer mesh, with the empty bands raised by HSE06's shift. Tauc's line is fitted where α is 30,000 to 200,000 per cm, and no gap is given where it ends well below the cells' lowest transitions. The index is at 633 nm, from ε∞ in a finite field, with that spectrum's dispersion.", "check_against_measurements": {"summary": "Against measurements on dense films and bulk glasses of oxides and oxynitrides, this method's mean error, and its root-mean-square error in a change, were: density 1% low and 5% (45 cases); Young's modulus 18% low and 21% (29 cases); index 1% high and 3% (34 cases); dielectric constant κ 3% low and 37% (76 cases); Tauc gap 13% low and 23% (31 cases, and 1 with no value). Over amorphous materials of all sorts, they were 1% high and 2% for 50 bond lengths, and 1% high and 13% for 53 coordination numbers. No formation energy or thermal conductivity was compared.", "properties": {"density": {"bar": "met", "least_change_taken_as_resolved": "12%"}, "Young's modulus": {"bar": "missed, with an error in a change of 21% (23% among films), against a bar of 11% and 64% for predicting no change", "least_change_taken_as_resolved": "26%"}, "refractive index": {"bar": "missed, with an error in a change of 4.1% among films, against a bar of 3.5% and 19% for predicting no change", "least_change_taken_as_resolved": "7%"}, "dielectric constant κ": {"bar": "missed, with an error in a change of 37% (45% among films), against a bar of 15% and 90% for predicting no change", "least_change_taken_as_resolved": "57%"}, "Tauc gap": {"bar": "missed, with an error in a change of 23%, against a bar of 9% and 39% for predicting no change", "least_change_taken_as_resolved": "26%"}, "mean bond length": {"bar": "missed, with an error in a change of 2.7% among films, against a bar of 2% and 22% for predicting no change", "least_change_taken_as_resolved": "4%"}, "mean coordination number": {"bar": "missed, with an error in a change of 13% (15% among films), against a bar of 10% and 69% for predicting no change", "least_change_taken_as_resolved": "17%"}}}, "atoms_in_the_cell": {"O": 66, "Si": 12, "Ti": 21}, "density_g_per_cm3": 3.237, "youngs_modulus_gpa": 101.583, "mean_coordination": 4.97, "mean_bond_length_angstrom": 1.852, "formation_energy_ev_per_atom": -3.156, "bulk_modulus_gpa": 74.727, "shear_modulus_gpa": 39.885, "failures": [], "structure_from_the_learned_potential": {"cubic_cell_side_angstrom": 10.789, "positions_angstrom": {"O": [[4.729, 3.679, 4.11], [3.875, 0.382, 1.488], [4.433, 8.878, 0.296], [2.864, 6.847, 0.523], [1.803, 4.165, 7.617], [6.817, 7.621, 4.045], [8.603, 10.333, 10.716], [9.833, 1.831, 0.263], [2.716, 10.445, 10.015], [0.411, 6.409, 7.644], [7.151, 8.749, 8.877], [7.306, 8.351, 0.869], [5.735, 2.324, 1.876], [0.474, 6.925, 1.567], [4.953, 5.056, 6.71], [8.396, 10.045, 2.568], [1.487, 2.428, 0.927], [9.019, 1.043, 8.633], [1.498, 8.635, 8.442], [3.332, 6.299, 8.703], [6.72, 2.356, 9.741], [1.862, 2.344, 3.404], [4.646, 8.321, 8.324], [2.032, 9.169, 1.402], [6.485, 6.855, 6.958], [3.068, 1.768, 6.196], [4.74, 10.374, 6.477], [0.718, 8.231, 5.817], [9.274, 10.717, 4.955], [8.947, 7.212, 5.855], [9.769, 8.765, 7.747], [8.485, 6.576, 8.663], [9.184, 3.496, 9.083], [10.634, 0.63, 2.754], [10.03, 3.033, 4.01], [7.493, 4.342, 7.521], [10.42, 4.07, 1.504], [2.585, 9.937, 5.104], [2.636, 6.604, 6.182], [8.583, 6.084, 0.424], [5.794, 6.475, 10.252], [8.872, 6.252, 3.236], [0.815, 2.315, 9.089], [4.442, 7.968, 5.482], [7.162, 9.397, 6.331], [5.342, 0.113, 9.473], [7.139, 5.155, 5.024], [4.14, 1.035, 4.221], [0.24, 2.033, 6.23], [6.444, 5.38, 2.524], [10.079, 4.393, 6.409], [6.406, 0.086, 1.218], [0.161, 10.458, 9.813], [0.447, 5.978, 4.472], [2.137, 4.283, 10.311], [10.731, 5.138, 9.666], [1.757, 0.29, 7.708], [10.427, 8.831, 3.506], [3.601, 4.092, 1.658], [2.208, 4.159, 5.171], [3.982, 2.409, 10.471], [8.42, 2.27, 6.089], [6.785, 0.905, 7.403], [4.984, 9.444, 3.274], [2.475, 7.471, 3.263], [6.584, 0.192, 4.379]], "Si": [[1.973, 7.562, 1.689], [3.598, 0.298, 5.614], [9.724, 10.284, 3.453], [0.383, 8.056, 7.408], [7.279, 6.094, 3.703], [9.83, 2.947, 5.605], [2.857, 3.218, 0.514], [9.637, 0.56, 10.046], [6.568, 5.259, 6.547], [3.249, 9.935, 0.654], [7.687, 9.886, 1.146], [1.509, 10.178, 9.01]], "Ti": [[5.902, 8.964, 4.801], [10.082, 7.361, 4.526], [1.514, 2.084, 7.439], [4.374, 6.795, 7.095], [4.228, 7.384, 10.096], [7.772, 2.322, 8.22], [9.847, 5.787, 1.611], [0.287, 2.369, 2.563], [5.236, 0.356, 2.797], [3.184, 2.807, 4.524], [1.731, 5.366, 8.929], [5.241, 3.965, 2.444], [5.791, 9.955, 8.083], [9.414, 5.038, 8.187], [2.545, 8.112, 4.948], [1.193, 5.318, 5.982], [8.108, 8.036, 7.394], [7.433, 7.212, 10.259], [7.705, 0.453, 5.741], [0.046, 3.278, 10.406], [5.534, 1.482, 10.76]]}}, "structure_relaxed_by_dft": {"cubic_cell_side_angstrom": 10.715, "positions_angstrom": {"O": [[4.546, 3.759, 4.163], [3.977, 0.398, 1.427], [4.341, 8.716, 0.364], [2.46, 6.891, 0.146], [1.397, 4.306, 7.974], [6.832, 7.399, 3.932], [8.668, 10.131, 0.032], [9.814, 1.782, 0.324], [2.775, 10.377, 9.912], [0.314, 6.441, 7.7], [7.088, 8.8, 8.676], [7.121, 8.305, 0.832], [5.628, 2.356, 1.869], [0.302, 6.988, 1.535], [5.026, 4.959, 6.705], [8.297, 9.88, 2.648], [1.538, 2.303, 1.028], [8.953, 0.986, 8.673], [1.533, 8.588, 8.36], [3.304, 6.144, 8.592], [6.698, 2.35, 9.685], [1.772, 2.611, 3.488], [4.559, 8.244, 8.176], [1.974, 9.188, 1.384], [6.474, 6.884, 6.737], [3.112, 1.536, 6.18], [4.804, 10.134, 6.22], [0.775, 8.101, 5.748], [9.202, 0.012, 4.94], [8.962, 7.12, 5.751], [9.724, 8.847, 7.57], [8.453, 6.683, 8.577], [9.279, 3.471, 8.99], [10.573, 0.597, 2.763], [9.888, 2.992, 4.024], [7.544, 4.457, 7.563], [10.334, 3.976, 1.505], [2.617, 9.674, 4.91], [2.607, 6.434, 6.17], [8.247, 5.946, 0.374], [5.675, 6.454, 10.015], [8.924, 6.06, 3.108], [0.949, 2.184, 9.112], [4.347, 7.646, 5.288], [7.171, 9.373, 6.062], [5.283, 0.122, 9.38], [7.196, 4.996, 4.969], [3.99, 1.006, 4.083], [0.151, 2.031, 6.325], [6.463, 5.222, 2.451], [9.968, 4.447, 6.374], [6.464, 0.188, 1.188], [0.22, 10.324, 9.794], [0.636, 5.843, 4.527], [1.934, 4.248, 10.407], [10.491, 5.326, 9.96], [1.687, 0.312, 7.604], [10.38, 8.735, 3.548], [3.569, 4.174, 1.618], [2.138, 3.72, 5.84], [3.942, 2.464, 10.37], [8.331, 2.351, 6.174], [6.735, 0.886, 7.347], [5.326, 9.539, 3.408], [2.477, 7.304, 3.028], [6.657, 1.011, 4.195]], "Si": [[1.827, 7.568, 1.53], [3.589, 0.134, 5.446], [9.662, 10.185, 3.476], [0.396, 8.063, 7.324], [7.353, 5.902, 3.608], [9.739, 2.977, 5.619], [2.819, 3.191, 0.565], [9.633, 0.487, 10.063], [6.622, 5.249, 6.474], [3.251, 9.901, 0.665], [7.636, 9.784, 1.188], [1.544, 10.147, 8.924]], "Ti": [[5.868, 8.604, 4.834], [10.065, 7.134, 4.372], [1.567, 2.168, 7.361], [4.32, 6.646, 7.016], [4.149, 7.409, 9.855], [7.798, 2.297, 8.233], [9.786, 5.676, 1.243], [0.234, 2.36, 2.555], [5.4, 0.554, 2.829], [3.122, 2.736, 4.612], [1.616, 5.601, 9.234], [5.141, 3.967, 2.491], [5.793, 9.966, 7.952], [9.374, 5.104, 8.177], [2.464, 7.858, 4.777], [1.18, 5.205, 6.166], [8.103, 8.081, 7.209], [7.311, 7.186, 10.138], [7.625, 0.63, 5.609], [0.09, 3.208, 10.304], [5.453, 1.468, 10.671]]}}, "run_times": ["melt and quench on the learned potential PET-MAD-S 1.6 (with VASP's single points, to correct its pressure), 6 runs (99 to 102 atoms): 3,462 to 10,474 s each on 4 vCPUs (AMD EPYC, Intel Xeon).", "r²SCAN+rVV10 relaxation in VASP, 6 runs (99 to 102 atoms): 410 to 3,912 s each on 16 vCPUs (AMD EPYC, Intel Xeon).", "r²SCAN response to a field in VASP, 4 runs (99 to 102 atoms): 877 to 2,143 s each on 16 vCPUs (AMD EPYC, Intel Xeon).", "r²SCAN+rVV10 force constants in VASP, 4 runs (99 to 102 atoms): 906 to 2,073 s each on 16 vCPUs (AMD EPYC).", "r²SCAN+rVV10 elastic constants in VASP, 6 runs (99 to 102 atoms): 883 to 2,873 s each on 16 vCPUs (AMD EPYC, Intel Xeon).", "HSE06 levels in VASP, 4 runs (99 to 102 atoms): 209 to 266 s each on 16 vCPUs (AMD EPYC, Intel Xeon).", "r²SCAN optical spectrum in VASP, 4 runs (99 to 102 atoms): 674 to 1,056 s each on 16 vCPUs (AMD EPYC)."]}